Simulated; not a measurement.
{"formula": "NdPmBr3", "space_group": "C2/m", "property": "relaxed structure and formation energy", "method": {"name": "r²SCAN+rVV10", "program": "our DFT code"}, "notes": ["A learned potential took the relaxation's first steps, and DFT finished it. No distortion of lower symmetry was looked for, except any that an order of spins or orbitals brings, so the crystal may be unstable against one.", "The hull is built from a list of measured and predicted phases of these elements, in the same method. Most of those were relaxed by a learned potential and then loosely by DFT, which in a few left the potential's cell as it was.", "The density takes Pm's mass number as 145.", "A label such as Br1 counts that element's sites, in the structure's order.", "Our list of phases has no other structure of this formula, so none was compared.", "Nd and Pm are calculated as trivalent, with their 4f electrons held in the core, so those moments and levels are left out. Their PAW files are pslibrary's, regenerated with an added f projector that was set by agreement with VASP.", "Promethium has no stable isotope, so this crystal is radioactive."], "caution": "Some of these results are doubtful; see the notes after them.", "structure": {"cell": {"a": 16.217, "b": 4.063, "c": 10.867, "beta": 117.89}, "sites": [["Nd", "4i", 0.1377, 0, 0.2918], ["Pm", "4i", 0.4129, 0, 0.0514], ["Br", "4i", 0.05, 0, 0.7302], ["Br", "4i", 0.2314, 0, 0.1185], ["Br", "4i", 0.3454, 0, 0.4875]], "relaxed_in": "r²SCAN+rVV10", "before_relaxation": {"source": "a calculated one from the Alexandria database", "space_group": "C2/m", "cell": {"a": 17.375, "b": 4.096, "c": 11.334, "beta": 120.9}, "sites": [["Nd", "4i", 0.1385, 0, 0.2889], ["Pm", "4i", 0.4185, 0, 0.0462], ["Br", "4i", 0.0413, 0, 0.7399], ["Br", "4i", 0.2234, 0, 0.1199], ["Br", "4i", 0.3401, 0, 0.4934]]}}, "values": {"formation_energy_eV_per_atom": -1.79, "energy_above_hull_meV_per_atom": 0, "band_gap_eV": 0.59, "gap_is_direct": false, "least_direct_gap_eV": 0.72, "density_g_per_cm3": 5.55, "volume_Å3_per_atom": 31.64, "magnetic_order_without_4f_moments": "none", "dimensions_of_bonding": 3, "is_polar": false, "nearest_neighbours_Å": {"Nd–Br": 2.92, "Pm–Br": 2.96}, "neighbours": {"Nd": "5 Br at 2.92 to 3.06 Å", "Pm": "5 Br (2 at 2.96, 2 at 2.99 and 1 at 3.35 Å) and 1 Pm at 3.49 Å", "Br1": "1 Nd at 2.94 Å and 2 Pm at 2.96 Å", "Br2": "1 Nd at 2.92 Å and 3 Pm (2 at 2.99 and 1 at 3.35 Å)", "Br3": "3 Nd (1 at 3.03 and 2 at 3.06 Å)"}, "shortest_distances_of_other_pairs_Å": {"Nd–Pm": 3.91}, "lowest_mixture_of_other_formulas": [{"formula": "Nd2Br3", "space_group": "C2/m", "share_of_atoms": 0.5, "formation_energy_eV_per_atom": -1.79, "structure_is_by_analogy": true}, {"formula": "Pm2Br3", "space_group": "C2/m", "share_of_atoms": 0.5, "formation_energy_eV_per_atom": -1.788, "structure_is_by_analogy": true}], "energy_above_that_mixture_meV_per_atom": -1}, "notes_on_the_results": {"notes": ["With a gap as narrow as this crystal's, r²SCAN+rVV10 can put the wrong valley lowest, as it does in Ge.", "Through its 5 Br, Nd shares edges with 2 Nd, and corners with 2 Nd (Nd–Br–Nd 83°) and 5 Pm. Through its 5 Br, Pm shares edges with 4 Pm, and corners with 5 Nd.", "The crystal's strongest bonds, judged by their lengths, formed layers before its relaxation, and now form a three-dimensional network. A bond that joins them, Pm–Br, has shortened from 3.89 to 3.35 Å.", "The formation energy is relative to double hcp Nd, double hcp Pm and solid Br₂.", "Holding 4f in the core leaves false steps in formation energy from one lanthanide to the next. The energy above the hull mostly cancels these steps. A frozen 4f shell overstates the lanthanides' contraction. In our r²SCAN tests against measured cells, insulators' volumes were typically 2% too large with Pr or Nd and 1 to 2% too small with Dy to Tm, against 0.5% too large with Y, La or Lu. Nd is really divalent in salts such as its diiodide, but is held trivalent here. This crystal's salt-forming anions can't take three electrons from each Nd, so it may really hold Nd²⁺, with another gap, volume and energy, or lie above a mixture that does. Going by its neighbours Nd and Sm, Pm is probably divalent in salts such as its diiodide, but is held trivalent here. This crystal's salt-forming anions can't take three electrons from each Pm, so it may really hold Pm²⁺, with another gap, volume and energy, or lie above a mixture that does.", "No moments survive from a start with parallel spins.", "The band gap is indirect, from a point near k = (0.03, 0.38, 0.47) to the zone-boundary point k = (0, 0, 0.5). The least direct gap lies at a point near k = (1, 0.41, 0). Here k is in the reciprocal axes of the conventional cell."], "on_the_method": {"known_error": "On compounds with a large volume per atom in our tests, it missed measured formation enthalpies by 0.06 eV per atom and volumes by 1.7% on average. Its competing phases and elements may have used any of our builds. Put on one zero, their energies agreed within 0.13 meV per atom in nine of ten, but about one magnetic run in fifty ended in another state."}}, "run_times": {"relaxation_and_ground_state": ["The learned potential PET-OMat, first guess at the structure, which DFT may not use (10 atoms): 8 s on 4 vCPUs (AMD EPYC).", "Our DFT code, r²SCAN+rVV10 single point (10 atoms, 36 k-points, spin-polarised): 23 s on 4 vCPUs (Intel Xeon).", "Our DFT code, r²SCAN+rVV10 single point, 2 runs (10 atoms): 9 s (160 k-points) and 10 s (144 k-points) on 16 vCPUs (Intel Xeon).", "Our DFT code, r²SCAN+rVV10 relaxation, 2 runs (10 atoms, 60 k-points): 7 s (2 steps) and 14 s (7 steps) on 16 vCPUs (Intel Xeon).", "Our DFT code, r²SCAN+rVV10 single point with band energies, 2 runs (10 atoms, 81 k-points): 7 s (bands at 133 k-points) and 12 s (bands at 55 k-points) on 16 vCPUs.", "Our DFT code, r²SCAN+rVV10 single point with band energies (10 atoms, 81 k-points, bands at 15 k-points): 22 s on 4 vCPUs (Intel Xeon).", "Together these used 19 vCPU-minutes."]}}